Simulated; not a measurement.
{"title": "Selective deposition: MoO₂Cl₂ [dichlorodioxomolybdenum] on a layer of the inhibitor SiMe₂(NMe₂)₂ [bis(dimethylamino)dimethylsilane] on bare Pt(111)", "layer": {"each_molecule_binds_by": "SiMe₂(NMe₂)₂ → SiC₆H₁₇N₂* + ½ H₂", "molecules_in_the_full_cell": 2, "molecules_per_nm2": 1.2, "note": "The layer is taken as given here, whether or not it would form and last at a process's temperature."}, "notation": "A star marks what is bound to the surface, and an inhibitor's group is written as its formula in square brackets.", "series": [{"series": "Selective deposition: MoO₂Cl₂ [dichlorodioxomolybdenum] on a layer of SiMe₂(NMe₂)₂ [bis(dimethylamino)dimethylsilane] on each surface", "what_changes": "the surface"}, {"series": "Selective deposition: each precursor on a layer of SiMe₂(NMe₂)₂ [bis(dimethylamino)dimethylsilane] on bare Pt(111)", "what_changes": "the precursor"}, {"series": "Selective deposition: MoO₂Cl₂ [dichlorodioxomolybdenum] on a layer of each inhibitor on bare Pt(111)", "what_changes": "the inhibitor"}], "method": {"slab": "The slab was cut from the bulk crystal, with 4 atomic layers. The lowest 2 are held at the bulk's places. Its pattern was then repeated in a wider cell. Learned potentials proposed the layer's packing. For this record DFT relaxed all but the 50 held atoms of the slab's 152 (Pt₁₀₀Si₂C₁₂H₃₄N₄), in a periodic cell of 13.88 by 13.88 Å at 120° (1.67 nm²) that is 25 Å high. Those atoms and that height are the full layer's.", "dft": "Plane-wave PAW DFT, with a cutoff of 570 eV (around which the plane waves fade out), a 2×2 mesh of k-points shifted from Γ by 0.5 and 0.5 of a step, Gaussian smearing of 0.2 eV and a dipole correction. Each gas is one molecule in a box, at the same cutoff. Structures were converged on r²SCAN+rVV10's own forces, to 0.05 eV/Å, or at worst 0.1, unless a doubt says otherwise, by our optimiser, in which a learned potential only chooses the next point. Each energy is then a single point with a search for lower electronic states, magnetic ones included. The values in optB88-vdW and rev-vdW-DF2 are such single points on r²SCAN+rVV10's structures, and not those methods' own minima or saddles.", "search": "The structures were proposed by the potential PET-MAD (PET-MAD-S 1.6, learned from r²SCAN without spin), with D3(BJ) added. For binding, the whole precursor was dropped on the layer from up to 32 starts, and the lowest were briefly annealed with the layer. A reaction's own start counts as bound too, unless the potential's way in to it has a hump that would hinder it. A lower start behind such a hump is noted, or listed as a reaction if it binds by over 1.8 eV. Each search's energies count from the lowest, in DFT, of a few forms of the layer alone, among them any lower one that it had itself made. These reactions were searched, unless a note says otherwise: the sort that is fastest on the clean face and up to two others, at the roomiest places that the layer leaves, and the likeliest of a few sorts of attack on the inhibitor. For each, the precursor was lowered into the layer from up to 32 starts, held with its bonds half made, and annealed. The lowest structures were climbed to saddles, or scanned along those bonds. Where the top was low, the precursor was also drawn back out by stages, to look for a higher point on its way in. DFT then converged the best path's top and its products, but didn't follow the path between them. A saddle has a negative curvature in DFT along the reacting bonds, and may have soft unstable motions besides. Where none was reached, the top is a structure that springs held, without the springs' energy, which can lie above or below the true saddle. Where the way in has a top too, the values are for the one whose free energy at 500 K is estimated to be higher, and each rate takes whichever is higher by its own method and temperature. A second learned potential also annealed some of the best structures, and its structure is used where DFT found that clearly lower. A lower pose or path, or another reaction altogether, may exist.", "warnings": "The optimiser's points go through the program's interface for dynamics, which can warn of a trajectory's energy whenever the search jumps to an unrelated structure. A real change of electronic state at a given structure shows against its single point, and is then listed as a doubt.", "states": "All of these are r²SCAN+rVV10's, unless a key names another method. An atom's number is its place in the cell, and a bonded neighbour is any atom within about 1.3 times the sum of the covalent radii, which at a saddle can be a mere contact. Energies count from the surface before the step, with any arriving gas far away. The dipole is the whole cell's, and is positive where its positive end is on top. The room above a site is the mean distance to the inhibitors' nearest heavy atom from points 1.5, 3 and 4.5 Å above it, each counted up to 6 Å. Positions are those of the precursor and the atoms that hold it, with the vacuum along +z.", "rates": "Rates are by transition-state theory, from each named method's energies on r²SCAN+rVV10's structures, with a value for each temperature. The spread is the range of the methods' logarithms. rev-vdW-DF2 and optB88-vdW are close kin, so their agreement shows little. Gases are ideal, with their translation, rigid rotation, symmetry number and spin. Vibrations from the clean face are r²SCAN+rVV10's harmonic ones for the same sort of state without the inhibitor, so they leave out any entropy that crowding takes. Estimated vibrations come from a rule of ours, which turns a gas's rigid motions into soft vibrations and is fitted to calculated ones, so their prefactors are only typical ones. On 919 calculated states, most of them outside that fit, it misses the free energy's thermal part by 12% on average (about 13-fold in a rate at 280 °C), and by far more with bulky ligands, so it's shifted to match a like calculated state where there is one. Every site is taken to cover 0.2 nm², to match the calculated one, to ignore its neighbours and to trap each molecule that strikes it while it's empty. Desorption follows from that by detailed balance. “At once” marks a constant over kT/h, about 10¹³ s⁻¹, where this theory fails and no spread is given. A reaction's rate is how fast an unreacted site is converted for good, if that were its only reaction. A product can fall back until its by-product leaves, or until a further step uses it up, which is assumed to take a second. Only the time that a site spends unreacted is counted, so a rate can exceed that step's. A reaction with no barrier, whose product lies below the bound molecule, is taken straight from the gas, with no wait as that molecule, so its rate is an upper limit. The rate includes the wait for a molecule, so it can't exceed the collisions, and methods that all reach that limit may still differ on the barrier. Tunnelling, other conformers and a weakly bound molecule's free gliding are left out, so the spread isn't the whole error. These are single steps on an ideal face, and not rates of growth."}, "known_errors": ["This method's transition states missed our check against measurements: r²SCAN+rVV10 put 18 of 19, mostly of small molecules on silicon and metals, lower against the gas than experiments do, and was off by 0.38 eV on average (76% of their mean size, or 3.7 decades in a rate at 250 °C), and rev-vdW-DF2 by 0.30 eV (59%). A second check judged r²SCAN+rVV10's mean errors by pass marks that we fixed beforehand. Its measurements are mostly of small molecules, and its desorptions mostly of weakly bound ones, near 200 K. The 55 free-energy barriers to desorption from metals were 22% off, mostly too high, which passes, but is no better than guessing one value for all (rev-vdW-DF2 was 30% off, mostly too low, and misses). Without Au and Ag r²SCAN+rVV10's error is 32%, which would miss. The 31 on bare oxides and graphite were 18% off, which passes (rev-vdW-DF2 was 29% off, and misses). The 20 prefactors of desorption were 1.5 decades off, mostly too high, which only just passes, but is no better than guessing one value for all. The 16 free-energy barriers to a first reaction on metals were 26% off, mostly too low, which misses (rev-vdW-DF2 was 26% off, mostly too low, and misses). The 14 free-energy barriers to a layer's decomposition on metals were 51% off, mostly too high, which misses, and is no better than guessing one value for all (rev-vdW-DF2 was 50% off, and misses). The worst was four times too high, in a perfect layer that left its fragments no free site, and 3 more layers gave no value. The 10 chances that a precursor reacts at a collision were 4.2 decades off, too high in 8, which misses, and is no better than guessing one value for all (rev-vdW-DF2 was 4.0 decades off, too high in 8, and misses). About half of those references are our estimates from the dose that saturates a face, whereas the calculation is for its best site. The 12 chances that H₂ or CH₄ reacts at a collision with a metal were 1.6 decades off, too high in 12, which passes (rev-vdW-DF2 was 1.0 decades off, too high in 10, and passes). The 43 full layers' densities were 27% off, which misses. On metals the outcome was right for 42 of 43 molecules that react on heating, and 18 of 27 that leave whole, which misses. Another 5 of its slowest cases hadn't ended. No rate was checked for a precursor of Mo, Ru or Hf, on a native oxide, or for any precursor on a layer.", "The layer is one packing in a small periodic cell, on an ideal slab, and a missing molecule repeats in every cell. A real layer has a range of gaps, and boundaries and dirt, and can spread aside to make room. A co-reactant can also change it, as by hydrolysing a silane's remaining ligands. So these numbers don't say whether a real film grows. No barrier in a layer has been checked against a measurement.", "Forty cases on layers were searched again, from another seed and with twice the effort. In r²SCAN+rVV10, 76 bound states moved by 0.06 eV on average (5% of the binding), and three were lower by 0.2 to 0.9 eV. 126 reactions' tops moved by 0.15 eV (13% of their mean distance from the gas's level): 12 were lower by 0.2 to 1.3 eV, and 14 higher by 0.2 to 1.0. So the fastest rate at 250 °C moved over a hundredfold on 17 of 75 faces. Both searches share their potentials and their rules for sites, and can miss the same path.", "Outside the rates, energies are electronic ones, extrapolated to no smearing, with no zero-point, thermal or entropy terms and no spin–orbit coupling. They hold for this slab and coverage, and the slab's size wasn't varied for this case.", "These are calculated steps on ideal slabs, and no forecast of whether or where a film grows, even where the methods agree. A rule that we built on such steps called 22 of 50 published cases of selective deposition rightly (44%), where always saying “no selectivity” gets 25."], "on_the_full_layer": {"the_layer_alone": {"room_above_the_roomiest_site_Å": 4.3, "work_function_eV": 3.36, "dipole_e_Å": 2.27}, "binding": {"value": {"quantity": "adsorption energy of the whole precursor, which is negative where it binds", "eV": {"r²SCAN+rVV10": -1.69, "optB88-vdW": -1.38, "rev-vdW-DF2": -1.28}, "agreement": "The slab's 3 methods with dispersion agree on the sign, and span 0.41 eV, or 24% of r²SCAN+rVV10's value."}, "held_by": "bonding of its Mo to the face's Pt, bonding of its O to the face's Pt and bonding of its Cl to the face's Pt", "shortest_distances_Å": {"its O to the face's Pt": 2.12, "its Mo to the face's Pt": 2.72}, "height_of_its_Mo_above_the_undisturbed_layer's_highest_heavy_atom_Å": -2.4, "bader_charge_of_the_bound_molecule_e": -0.53}, "reactions": [{"sort": "scission of its Mo–Cl bond", "equation": "MoO₂Cl₂ → MoO₂Cl* + Cl*"}, {"sort": "the reaction of a pose as DFT relaxed it", "equation": "MoO₂Cl₂ → its products* (Mo–Cl parted)", "outcome": "A pose that the learned potential had reached from the gas, with springs keeping the precursor whole, reacted as DFT relaxed it. No barrier before that pose was searched for.", "values": [{"quantity": "reaction energy with all the products on the surface, from the layer and the gas apart", "eV": {"r²SCAN+rVV10": -2.37, "optB88-vdW": -2.03, "rev-vdW-DF2": -1.9}, "agreement": "The slab's 3 methods with dispersion agree on the sign, and span 0.47 eV, or 20% of r²SCAN+rVV10's value."}], "states": [{"state": "the products on the surface", "energy_eV": -2.37, "height_of_its_Mo_above_the_undisturbed_layer's_highest_heavy_atom_Å": -2.4, "bonded_neighbours_Å": {"Mo153": "O155 1.69, O154 1.76, Cl157 2.34, Cl156 2.84, Pt98 2.50, Pt85 2.99, Pt81 3.06"}, "bader_charges_e": {"Mo153": 2.25}, "work_function_eV": 3.92, "dipole_e_Å": 1.77}], "positions_Å": {"the products on the surface": "Pt81 5.52 6.33 12.84; Pt85 8.35 6.38 12.85; Pt98 6.95 8.79 12.89; Pt100 9.75 8.80 12.86; Mo153 6.98 7.72 15.14; O154 5.48 6.82 14.99; O155 6.65 8.97 16.23; Cl156 9.57 8.88 15.21; Cl157 8.20 6.03 16.21"}}], "not_searched": ["No further reaction was searched, since in the learned potential the precursor reacts freely with the face itself."], "rates": {"celsius": [250, 400, 550], "gas_pressure_Pa": 10, "log10_collisions_with_a_site_per_second": [4.2, 4.2, 4.1], "the_whole_molecule": {"vibrations": "estimated", "entropy_of_adsorption_J_per_mol_K_at_400_C_and_1_bar": -181, "desorption": {"log10_prefactor_per_second_at_400_C": 17.4, "arrhenius_activation_energy_eV_at_400_C": {"r²SCAN+rVV10": 1.61, "rev-vdW-DF2": 1.21, "optB88-vdW": 1.31}, "log10_rate_constant_per_second": {"r²SCAN+rVV10": [1.8, 5.3, 7.5], "rev-vdW-DF2": [5.7, 8.3, 10.0], "optB88-vdW": [4.7, 7.6, 9.4], "spread": [3.9, 3.0, 2.5]}}, "log10_share_of_sites_taken_if_it_did_not_react": {"r²SCAN+rVV10": [0.0, -1.2, -3.4], "rev-vdW-DF2": [-1.5, -4.2, -5.9], "optB88-vdW": [-0.6, -3.4, -5.2], "spread": [1.5, 3.0, 2.5]}}, "reactions": [{"equation": "MoO₂Cl₂ → MoO₂Cl* + Cl*"}, {"equation": "MoO₂Cl₂ → its products* (Mo–Cl parted)", "note": "No barrier was found on the path to its product. By r²SCAN+rVV10 at 550 °C its product mostly falls back, so its rate rests on the assumed further step, and would be higher if that is quicker.", "vibrations": "estimated", "log10_rate_of_first_reaching_its_product_per_site_per_second": {"r²SCAN+rVV10": [4.2, 4.2, 4.1], "rev-vdW-DF2": [4.2, 4.2, 4.1], "optB88-vdW": [4.2, 4.2, 4.1], "spread": [0.0, 0.0, 0.0]}, "log10_rate_per_site_per_second_if_it_were_the_only_reaction": {"r²SCAN+rVV10": [4.2, 3.8, 0.9], "rev-vdW-DF2": [4.0, 0.5, -2.0], "optB88-vdW": [4.2, 1.4, -1.2], "spread": [0.2, 3.3, 2.9]}}]}}, "on_the_layer_with_one_molecule_missing": {"the_layer_alone": {"room_above_the_roomiest_site_Å": 6.0, "work_function_eV": 4.22, "dipole_e_Å": 1.47}, "binding": {"value": {"quantity": "adsorption energy of the whole precursor, which is negative where it binds", "eV": {"r²SCAN+rVV10": -1.61, "optB88-vdW": -1.1, "rev-vdW-DF2": -1.09}, "agreement": "The slab's 3 methods with dispersion agree on the sign, and span 0.52 eV, or 32% of r²SCAN+rVV10's value."}, "held_by": "bonding of its Mo to the face's Pt, bonding of its Cl to the face's Pt and bonding of its O to the face's Pt", "shortest_distances_Å": {"its Cl to the face's Pt": 2.36, "its Mo to the face's Pt": 2.51}, "height_of_its_Mo_above_the_undisturbed_layer's_highest_heavy_atom_Å": -2.5, "bader_charge_of_the_bound_molecule_e": -0.37}, "reactions": [{"sort": "scission of its Mo–Cl bond", "equation": "MoO₂Cl₂ → MoO₂Cl* + Cl*", "outcome": "DFT converged a saddle, which in the learned potential leads from the whole precursor to the products. On the way in between the inhibitors, the potential found no hump that lay above both its own top of the reaction and a level 1.1 eV under the gas. That top lies below the bound precursor, so no barrier from there was found.", "values": [{"quantity": "energy of the saddle, from the layer and the gas apart", "eV": {"r²SCAN+rVV10": -1.87, "optB88-vdW": -1.44, "rev-vdW-DF2": -1.37}, "agreement": "The slab's 3 methods with dispersion agree on the sign, and span 0.50 eV, or 27% of r²SCAN+rVV10's value."}, {"quantity": "that top less the same reaction's on the clean face, each from its own reactants apart, in its own cell and at its own best site, which needn't be the same one", "eV": {"r²SCAN+rVV10": -0.27, "optB88-vdW": -0.33, "rev-vdW-DF2": -0.28}, "agreement": "The slab's 3 methods with dispersion agree on the sign, and span 0.06 eV, or 22% of r²SCAN+rVV10's value."}, {"quantity": "reaction energy with all the products on the surface, from the layer and the gas apart", "eV": {"r²SCAN+rVV10": -2.11, "optB88-vdW": -1.69, "rev-vdW-DF2": -1.64}, "agreement": "The slab's 3 methods with dispersion agree on the sign, and span 0.47 eV, or 22% of r²SCAN+rVV10's value."}], "states": [{"state": "the reaction's top", "energy_eV": -1.87, "lengths_Å": {"Mo127–Cl131": 3.07, "Cl131–Pt76": 2.85}, "height_of_its_Mo_above_the_undisturbed_layer's_highest_heavy_atom_Å": -2.5, "bonded_neighbours_Å": {"Pt76": "9 Pt at 2.74 to 2.84", "Mo127": "O129 1.68, O128 1.76, Cl130 2.29, Pt90 2.48, Pt85 2.97, Pt100 3.08", "Cl131": "Pt86 2.41"}, "bader_charges_e": {"Pt76": 0.02, "Mo127": 2.23, "Cl131": -0.46}, "work_function_eV": 4.63, "dipole_e_Å": 1.1}, {"state": "the products on the surface", "energy_eV": -2.11, "lengths_Å": {"Mo127–Cl131": 4.81, "Cl131–Pt76": 2.41}, "height_of_its_Mo_above_the_undisturbed_layer's_highest_heavy_atom_Å": -2.4, "bonded_neighbours_Å": {"Pt76": "Cl131 2.41, 9 Pt at 2.69 to 2.91", "Mo127": "O128 1.69, O129 1.70, Cl130 2.33, Pt85 2.49, Pt100 2.90", "Cl131": "Pt76 2.41, Pt86 2.49"}, "bader_charges_e": {"Pt76": 0.08, "Mo127": 2.25, "Cl131": -0.38}, "work_function_eV": 4.68, "dipole_e_Å": 1.05}]}, {"sort": "the reaction of a pose as DFT relaxed it", "equation": "MoO₂Cl₂ → its products* (Mo–Cl parted)", "outcome": "A pose that the learned potential had reached from the gas, with springs keeping the precursor whole, reacted as DFT relaxed it. No barrier before that pose was searched for.", "values": [{"quantity": "reaction energy with all the products on the surface, from the layer and the gas apart", "eV": {"r²SCAN+rVV10": -2.05, "optB88-vdW": -1.58, "rev-vdW-DF2": -1.53}, "agreement": "The slab's 3 methods with dispersion agree on the sign, and span 0.52 eV, or 25% of r²SCAN+rVV10's value."}], "states": [{"state": "the products on the surface", "energy_eV": -2.05, "height_of_its_Mo_above_the_undisturbed_layer's_highest_heavy_atom_Å": -2.5, "bonded_neighbours_Å": {"Mo127": "O129 1.69, O128 1.76, Cl131 2.35, Cl130 2.82, Pt94 2.47, Pt77 2.95, Pt97 3.05"}, "bader_charges_e": {"Mo127": 2.22}, "work_function_eV": 4.61, "dipole_e_Å": 1.13}], "positions_Å": {"the products on the surface": "Pt76 0.01 6.43 12.86; Pt77 1.47 4.00 12.88; Pt94 -1.43 4.02 12.89; Pt97 0.03 1.49 12.84; Mo127 -0.42 3.50 15.08; O128 -0.30 1.75 14.94; O129 -1.52 3.78 16.33; Cl130 -0.20 6.32 15.19; Cl131 1.88 3.82 15.50"}}], "not_searched": ["No further reaction was searched, since in the learned potential the precursor reacts freely with the face itself."], "rates": {"celsius": [250, 400, 550], "gas_pressure_Pa": 10, "log10_collisions_with_a_site_per_second": [4.2, 4.2, 4.1], "the_whole_molecule": {"vibrations": "estimated", "entropy_of_adsorption_J_per_mol_K_at_400_C_and_1_bar": -181, "desorption": {"log10_prefactor_per_second_at_400_C": 17.4, "arrhenius_activation_energy_eV_at_400_C": {"r²SCAN+rVV10": 1.54, "rev-vdW-DF2": 1.01, "optB88-vdW": 1.02}, "log10_rate_constant_per_second": {"r²SCAN+rVV10": [2.6, 5.9, 8.0], "rev-vdW-DF2": [7.6, 9.8, 11.2], "optB88-vdW": [7.5, 9.7, 11.1], "spread": [5.0, 3.9, 3.2]}}, "log10_share_of_sites_taken_if_it_did_not_react": {"r²SCAN+rVV10": [0.0, -1.7, -3.9], "rev-vdW-DF2": [-3.4, -5.6, -7.1], "optB88-vdW": [-3.3, -5.6, -7.0], "spread": [3.4, 3.9, 3.2]}}, "reactions": [{"equation": "MoO₂Cl₂ → MoO₂Cl* + Cl*", "note": "By r²SCAN+rVV10 at 400 °C its product mostly falls back, so its rate rests on the assumed further step, and would be higher if that is quicker, as when its parts move apart on the metal or one of them desorbs.", "vibrations": "from the clean face and estimated", "over_its_transition_state_from_the_bound_molecule": {"log10_rate_constant_per_second": {"r²SCAN+rVV10": ["at once", "at once", "at once"], "rev-vdW-DF2": ["at once", "at once", "at once"], "optB88-vdW": ["at once", "at once", "at once"]}}, "log10_reverse_rate_constant_per_second": {"r²SCAN+rVV10": [10.3, 10.9, 11.2], "rev-vdW-DF2": [10.2, 10.8, 11.1], "optB88-vdW": [10.3, 10.9, 11.2], "spread": [0.1, 0.1, 0.1]}, "log10_rate_of_first_reaching_its_product_per_site_per_second": {"r²SCAN+rVV10": [4.2, 4.2, 4.1], "rev-vdW-DF2": [4.2, 4.2, 4.1], "optB88-vdW": [4.2, 4.2, 4.1], "spread": [0.0, 0.0, 0.0]}, "log10_rate_per_site_per_second_if_it_were_the_only_reaction": {"r²SCAN+rVV10": [4.1, 2.1, -0.6], "rev-vdW-DF2": [1.8, -1.5, -3.6], "optB88-vdW": [2.3, -1.1, -3.2], "spread": [2.3, 3.6, 3.0]}}, {"equation": "MoO₂Cl₂ → its products* (Mo–Cl parted)", "note": "No barrier was found on the path to its product. By r²SCAN+rVV10 at 400 °C its product mostly falls back, so its rate rests on the assumed further step, and would be higher if that is quicker.", "vibrations": "estimated", "log10_rate_of_first_reaching_its_product_per_site_per_second": {"r²SCAN+rVV10": [4.2, 4.2, 4.1], "rev-vdW-DF2": [4.2, 4.2, 4.1], "optB88-vdW": [4.2, 4.2, 4.1], "spread": [0.0, 0.0, 0.0]}, "log10_rate_per_site_per_second_if_it_were_the_only_reaction": {"r²SCAN+rVV10": [4.2, 1.6, -1.0], "rev-vdW-DF2": [0.8, -2.3, -4.2], "optB88-vdW": [1.3, -1.9, -3.9], "spread": [3.4, 3.9, 3.2]}}]}}, "run_times": ["annealing of the layer with the learned potential PET-MAD and D3(BJ), 2 runs (126 to 152 atoms): 321 to 369 s each on 16 vCPUs (AMD EPYC).", "search for the precursor's poses on the layer with the learned potential PET-MAD and D3(BJ), 2 runs (131 to 157 atoms): 963 to 1,020 s each on 16 vCPUs (AMD EPYC).", "search for the precursor's reaction in the layer with the learned potential PET-MAD and D3(BJ), 2 runs (131 to 157 atoms): 1,142 to 2,953 s each on 16 vCPUs (AMD EPYC, Intel Xeon).", "r²SCAN+rVV10 relaxation of a molecule in the DFT code, with the learned potential PET-MAD choosing the steps (5 atoms): 22 s on 8 vCPUs (AMD EPYC).", "r²SCAN+rVV10 single point of a molecule in the DFT code, with a search for lower electronic states (5 atoms): 30 s on 8 vCPUs (AMD EPYC).", "r²SCAN+rVV10 relaxation, with the learned potential PET-MAD choosing the steps, 13 runs (126 to 157 atoms): 115 to 1,936 s each on 16 vCPUs (AMD EPYC, Intel Xeon).", "anneals by molecular dynamics, and relaxations with a learned potential, and not DFT, 6 runs (131 to 157 atoms): 65 to 190 s each on one shared H100.", "r²SCAN+rVV10 single point, with a search for lower electronic states, 10 runs (126 to 157 atoms): 1,979 to 6,748 s each on 16 vCPUs (AMD EPYC, Intel Xeon).", "r²SCAN+rVV10 search for a saddle in the DFT code, with the learned potential PET-MAD choosing the steps, 3 runs (131 to 157 atoms): 530 to 3,450 s each on 16 vCPUs (AMD EPYC, Intel Xeon).", "rev-vdW-DF2 single point, with a search for lower electronic states, 10 runs (126 to 157 atoms): 820 to 3,290 s each on 16 vCPUs (AMD EPYC, Intel Xeon).", "optB88-vdW single point, with a search for lower electronic states, 10 runs (126 to 157 atoms): 826 to 3,247 s each on 16 vCPUs (AMD EPYC, Intel Xeon).", "rev-vdW-DF2 single point of a molecule in the DFT code, with a search for lower electronic states (5 atoms): 27 s on 8 vCPUs (AMD EPYC).", "optB88-vdW single point of a molecule in the DFT code, with a search for lower electronic states (5 atoms): 28 s on 8 vCPUs (AMD EPYC)."]}